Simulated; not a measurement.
{"formula": "La2ZnSnO6", "space_group": "R-3", "property": "band gap", "method": {"name": "HSE06, without phonons or spin–orbit coupling, but for the values that name the coupling", "program": "dft"}, "notes": ["The change that spin–orbit coupling makes to the gap is from HSE06 made self-consistent with it."], "values": {"band_gap_eV": 4.81, "gap_type": "direct", "valence_top_at": "Γ", "conduction_bottom_at": "Γ", "least_direct_gap_eV": 4.81, "band_gap_with_spin_orbit_eV": 4.8, "least_direct_gap_with_spin_orbit_eV": 4.8}, "structure": {"cell": {"a": 5.743, "c": 13.698}, "sites": [["La", "6c", 0, 0, 0.2499], ["Zn", "3a", 0, 0, 0], ["Sn", "3b", 0, 0, 0.5], ["O", "18f", 0.0057, 0.4165, 0.2503]], "relaxed_in": "r²SCAN", "starting_structure": "a calculated one from the Alexandria database"}, "ground_state": {"method": "r²SCAN", "program": "dft", "energy_above_hull_meV_per_atom": 38, "band_gap_eV": 3.74, "band_gap_with_spin_orbit_eV": 3.74, "magnetic_order": "none"}, "notes_on_the_results": {"on_the_method": {"known_error": "In our tests on crystals other than halides to which it gave 4 to 6 eV, HSE06 missed 14 measured band gaps by 0.4 eV on average, nearly always too narrow, and 28 edges of absorption by as much, either way."}}, "run_times": {"this_property": ["HSE06 single point with band energies (10 atoms, 50 k-points, bands at 2 k-points): 10 s on 16 vCPUs (AMD EPYC).", "HSE06 single point (10 atoms, 3×3×3 k-mesh): 6 s on 16 vCPUs (AMD EPYC).", "HSE06+SOC single point (10 atoms, 3×3×3 k-mesh): 22 s on 16 vCPUs (AMD EPYC).", "Together these used 10 vCPU-minutes."]}}